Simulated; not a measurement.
{"step": "CH3CH2CH2C* → CH3CH2CHC* + H*", "face": "RhAl(110)", "about": "Part of a network of reactions for the thermal atomic layer deposition of RhAl on itself. The slab was cut from the crystal at rev-vdW-DF2's lattice (a = 2.990 Å), and is 6.4 Å thick, with its lowest 50% of atoms held and Al and Rh outermost. In rev-vdW-DF2 it had the lowest surface energy of 8 endings of 5 low-index faces that aren't polar, each in its smallest cell, at chemical potentials midway between those of the film's equilibria with its two neighbouring solids. In rev-vdW-DF2's tests of this slab with Cl, CO and an adatom, a finer k-mesh than the energies' moved an energy of adsorption by up to 0.04 eV (2.3%), a wider cell (where the site was the same) by 0.009 eV (0.5%), and more held layers by 0.06 eV (3.7%), where the percentages are of those energies' mean size.", "method": "Plane-wave PAW DFT in our DFT code. rev-vdW-DF2 made the structures and vibrations, from starts that learned potentials proposed, and r²SCAN+rVV10, optB88-vdW and RPBE are single points on those structures. optB88-vdW is close kin to rev-vdW-DF2, so their agreement shows little, and RPBE has no dispersion, so it binds large fragments too weakly. A star marks what is adsorbed. Each fragment is alone in its cell on a clean face, where a film that grows is crowded and rough. Energies are electronic, with no zero-point energy unless they say so. The slab is Al32Rh32, with its lowest 32 atoms held, in a cell of 1.01 nm² by 25 Å, with a dipole correction. Its k-mesh is 2×2 shifted for structures and 3×3 for energies, which are extrapolated from a Gaussian smearing of 0.2 eV. Each energy had a search for lower electronic states. rev-vdW-DF2's also tested for a magnet, and the other methods have spin only where it found one. Wavenumbers are with the slab held still, so by the reduced mass the stretch of a bond to one of its atoms is too low, by up to about half where that atom is much the lighter. Reactants and products are each at their lowest found, and apart, from runs that aren't among those timed here. Atoms count as bonded within 1.22 times the sum of their covalent radii plus 0.1 Å, and hollows of different stacking aren't told apart.", "search": "The learned potential PET-MAD began 18 scans and 40 guesses with the bonds half made, and refined the lowest, which it also tried at 24 other places. Another learned potential climbed from 32 copies of the lowest tops. DFT tried 3 of the lowest paths, and a lower one may exist. Moves between sites and conformers are taken to be faster than the step. One calculator jumped between all these structures, which is the likely cause of any warning on its trajectory's energy.", "known_errors": ["Against 15 barriers of small molecules on Ru, Rh, Ir and NiAl, derived from measurements (three are those of functionals that match molecular beams, one of them RPBE), the mean absolute error was 0.41 eV (46% of the mean size) in rev-vdW-DF2, 0.50 (55%) in r²SCAN+rVV10, 0.35 (39%) in optB88-vdW and 0.16 (18%) in RPBE. On average rev-vdW-DF2 put the 7 from the gas 0.56 eV (77%) too low, the 5 splittings on the surface 0.29 eV (31%) too low and the 3 recombinations 0.28 eV (22%) too high. In rev-vdW-DF2, 29 differences between them of over 0.2 eV (0.87 on average) were 58% off, and 86% had the right sign. So rev-vdW-DF2 missed our pass mark (0.2 eV and 25%, with differences under 50% off and 85% right in sign). RPBE met it. Trends between faces are barely tested. No measured case had a halogen, a precursor or a large ligand, or was on Mo or a silicide.", "A random 162 steps were searched again on PET-MAD alone, about three times as hard and from another seed. In rev-vdW-DF2 its top was over 0.1 eV lower (about 14% of a typical barrier) in 24, and that much higher in 11. Only 10 of the lower ones were converged saddles that lead to the products, and those were at most 0.5 eV lower.", "As a test of the program alone, VASP made r²SCAN+rVV10 single points on the same structures for 1099 steps of smaller fragments without spin. Its barriers differed from our DFT code's by a mean 0.004 eV (0.6% of their mean size), and by at most 0.03."], "outcome": "The top is a saddle that was converged on DFT's forces, with a negative curvature along its mode. DFT relaxations from its two sides gave the structures before and after it. Those could stop at 0.05 eV/Å, so either may be a shelf and no true minimum.", "top_above_the_reactants_eV": {"rev-vdW-DF2": 0.48, "r²SCAN+rVV10": 0.46, "optB88-vdW": 0.49, "RPBE": 0.81, "range": "0.35 eV, 62% of their mean size (0.03 eV without RPBE)"}, "reaction_energy_eV": {"rev-vdW-DF2": -0.2, "r²SCAN+rVV10": -0.23, "optB88-vdW": -0.19, "RPBE": 0.0, "range": "0.23 eV, 148% of their mean size (0.04 eV without RPBE)", "signs": "too near zero to tell"}, "rates": {"about": "By transition-state theory, at kT/h over the highest in free energy of the top and the two sides, with no tunnelling, diffusion or count of equivalent paths. Where two fragments meet, a constant is per site, and is to be multiplied by both coverages. The adsorbate's atoms vibrate harmonically on a rigid slab, with imaginary modes and those under 50 cm⁻¹ raised to that, which understates the entropy of what is loosely bound.", "°C": [200, 300, 400], "forward": {"rev-vdW-DF2_zero_point_change_to_the_top_eV": -0.13, "rev-vdW-DF2_prefactor_over_the_top_at_300_°C_per_s": "1.2e+12", "log10_rate_constant_per_s": {"rev-vdW-DF2": [8.3, 9.0, 9.5], "r²SCAN+rVV10": [8.5, 9.2, 9.7], "optB88-vdW": [8.2, 8.9, 9.4], "RPBE": [4.8, 6.1, 7.0], "range": [3.7, 3.1, 2.7], "range_without_RPBE": [0.3, 0.3, 0.3]}}, "backward": {"rev-vdW-DF2_zero_point_change_to_the_top_eV": 0.02, "rev-vdW-DF2_prefactor_over_the_top_at_300_°C_per_s": "3.3e+12", "log10_rate_constant_per_s": {"rev-vdW-DF2": [5.1, 6.4, 7.3], "r²SCAN+rVV10": [4.9, 6.2, 7.2], "optB88-vdW": [5.1, 6.4, 7.3], "RPBE": [3.7, 5.2, 6.3], "range": [1.4, 1.2, 1.0], "range_without_RPBE": [0.2, 0.2, 0.1]}}}, "in_rev-vdW-DF2": {"apart": {"CH3CH2CH2C*": "C to 2 Rh", "CH3CH2CHC*": "C to 1 Al and 2 Rh", "H*": "H to 1 Al and 2 Rh"}, "along_the_path": {"before": {"eV_against_the_top_on_the_structures_mesh": -0.44, "parting_C2–H4_Å": 1.11, "bonded": "C to 1 Al and 2 Rh"}, "top": {"eV_against_the_top_on_the_structures_mesh": 0.0, "parting_C2–H4_Å": 1.64, "bonded": "C to 1 Al and 2 Rh; C to 1 Rh; H to 1 Rh"}, "after": {"eV_against_the_top_on_the_structures_mesh": -0.44, "parting_C2–H4_Å": 2.85, "bonded": "C to 1 Al and 2 Rh; C to 1 Rh; H to 1 Al and 2 Rh"}}, "at_the_top": {"bonds_to_the_slab_Å": {"C1–Al(s)": [1.94], "C1–Rh(s)": [2.06, 2.17], "C2–Rh(s)": [2.4], "H4–Rh(s)": [1.65]}, "own_bonds_Å": {"C1–C2": 1.41, "C2–C5": 1.52, "C5–C8": 1.53}, "bader_charge_e": -0.87, "bader_charges_e": {"C1": -0.87, "C2": -0.05, "C5": 0.06, "C8": 0.02}, "work_function_eV": {"clean": 5.05, "with_it": 4.43}, "d_band_centre_of_the_bonded_atoms_when_clean_eV": -1.61, "largest_move_of_a_slab_atom_Å": 0.27, "wavenumbers_cm-1": "689i 56 73 131 202 237 254 366 423 459 550 587 766 865 977 1014 1058 1088 1210 1233 1283 1351 1364 1413 1443 1446 1761 2907 2921 2926 2949 2987 3016", "structure_Å": "C1 0.00 0.00 1.21; C2 -0.94 -0.29 2.23; H3 -1.48 0.57 2.68; H4 -2.33 -0.70 1.47; C5 -0.76 -1.45 3.20; H6 -0.15 -1.06 4.03; H7 -0.15 -2.23 2.71; C8 -2.07 -2.02 3.74; H9 -2.65 -2.50 2.93; H10 -1.87 -2.78 4.51; H11 -2.69 -1.23 4.19; Al(s) 1.26 -0.99 0.12; Rh(s) 0.06 1.58 -0.10; Rh(s) -1.60 -0.81 -0.01"}}, "run_times": ["a search for a fragment's poses with the learned potential PET-MAD (75 atoms): 374 s on 16 vCPUs (AMD EPYC).", "a search for a step's saddles with the learned potential PET-MAD (75 atoms): 1,659 s on 16 vCPUs (Intel Xeon).", "rev-vdW-DF2 search for a saddle and its ends in our DFT code, with the learned potential PET-MAD choosing the steps (75 atoms): 684 s on 16 vCPUs (AMD EPYC).", "rev-vdW-DF2 relaxation of a slab in our DFT code (64 atoms): 21 s on 16 vCPUs (AMD EPYC).", "rev-vdW-DF2 single point on a slab in our DFT code, with a search for lower electronic states, 3 runs (64 to 75 atoms): 12 to 156 s each on 16 vCPUs (AMD EPYC).", "r²SCAN+rVV10 single point on a slab in our DFT code, with a search for lower electronic states, 2 runs (64 to 75 atoms): 72 to 153 s each on 16 vCPUs (AMD EPYC, Intel Xeon).", "optB88-vdW single point on a slab in our DFT code, with a search for lower electronic states, 2 runs (64 to 75 atoms): 21 to 117 s each on 16 vCPUs (AMD EPYC, Intel Xeon).", "RPBE single point on a slab in our DFT code, with a search for lower electronic states, 2 runs (64 to 75 atoms): 18 to 39 s each on 16 vCPUs (AMD EPYC, Intel Xeon).", "searches for saddles and their ends with a learned potential, and not DFT (75 atoms): 41 s on one shared H100.", "rev-vdW-DF2 force constants of an adsorbate by finite differences in our DFT code, 2 runs (75 atoms): 301 to 456 s each on 16 vCPUs (AMD EPYC, Intel Xeon)."]}